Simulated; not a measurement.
{"formula": "CoAuGe2", "space_group": "R-3m", "property": "relaxed structure and formation energy", "method": {"name": "r²SCAN", "program": "dft", "known_error": "On magnetic metals in our tests, it missed measured formation enthalpies by 0.08 eV per atom and volumes by 2% on average. Its competing phases and elements may have used any of our builds. Put on one zero, their energies agreed within 0.13 meV per atom in nine of ten, but about one magnetic run in fifty ended in another state."}, "notes": ["A learned potential took the relaxation's first steps, and DFT finished it. No distortion of lower symmetry was looked for, except any that an order of spins or orbitals brings, so the crystal may be unstable against one.", "The values with spin–orbit coupling rest on a further run, with no atom moved and the spins started along c. All the others leave it out.", "The hull is built from a list of measured and predicted phases of these elements, in the same method. Most of those were relaxed by a learned potential and then loosely by DFT, which in a few left the potential's cell as it was.", "In our tests the cohesive energies of 22 transition metals missed by 0.4 eV per atom on average, and a compound carries its elements' errors in proportion.", "The states at the Fermi level are averaged over about 0.1 eV.", "The formation energy is relative to ferromagnetic fcc Co (lower in r²SCAN than its usual form), fcc Au and diamond Ge.", "Our list of phases has no other structure of this formula, so none was compared.", "r²SCAN puts the magnetic metals Cr, Fe and Co too low in energy beside many of their compounds, so one that has been made can seem unstable, most of all where that element is among its competing phases. In our tests, the formation energies of CoSb, Co₂P, Zr₂Co, HfCo₂, FeGe, FeSi and Cr₃Si lay about 0.1 to 0.2 eV per atom above measured ones, but those of Pt's alloys with Cr or Fe (CrPt₃, FePt, FePt₃ and Fe₃Pt) lay about as far below.", "r²SCAN can give a metal moments that are too large, or that the real one lacks, and can choose the wrong order."], "values": {"formation_energy_eV_per_atom": 0.092, "energy_above_hull_meV_per_atom": 144, "cohesive_energy_eV_per_atom": 3.89, "band_gap_eV": 0.0, "states_at_fermi_level_per_eV_per_atom": 0.38, "unenhanced_sommerfeld_coefficient_mJ_per_K2_per_mol_of_atoms": 0.9, "density_g_per_cm3": 10.36, "volume_Å3_per_atom": 16.08, "magnetic_order": "antiferromagnetic", "kind_of_order_is_decided_in_this_method": true, "net_moment_μB_per_formula_unit": 0.0, "formation_energy_with_spin_orbit_eV_per_atom": 0.089, "band_gap_with_spin_orbit_eV": 0.0, "states_at_fermi_level_with_spin_orbit_per_eV_per_atom": 0.39, "dimensions_of_bonding": 3, "is_polar": false, "nearest_neighbours_Å": {"Co–Ge": 2.42, "Au–Ge": 2.5}, "neighbours": {"Co": "6 Ge at 2.42 Å and 6 Co at 2.97 Å [distorted cuboctahedron]", "Au": "2 Ge at 2.50 Å (180° apart) and 6 Au at 2.97 Å", "Ge": "3 Co at 2.42 Å and 1 Au at 2.50 Å"}, "shortest_distances_of_other_pairs_Å": {"Ge–Ge": 2.97}, "lowest_mixture_of_other_formulas": [{"formula": "CoGe", "space_group": "Pnma", "share_of_atoms": 0.5, "formation_energy_eV_per_atom": -0.104, "structure_is_by_analogy": true}, {"formula": "Au", "share_of_atoms": 0.25}, {"formula": "Ge", "share_of_atoms": 0.25}], "energy_above_that_mixture_meV_per_atom": 144}, "structure": {"cell": {"a": 2.974, "c": 25.179}, "sites": [["Co", "3a", 0, 0, 0], ["Au", "3b", 0, 0, 0.5], ["Ge", "6c", 0, 0, 0.4008]], "relaxed_in": "r²SCAN", "before_relaxation": {"source": "a calculated one from the Alexandria database", "space_group": "R-3m", "cell": {"a": 2.99, "c": 25.393}, "sites": [["Co", "3a", 0, 0, 0], ["Au", "3b", 0, 0, 0.5], ["Ge", "6c", 0, 0, 0.4004]]}}, "run_times": {"relaxation_and_ground_state": ["The learned potential PET-OMat, first guess at the structure, which DFT may not use (4 atoms): 10 s on 4 vCPUs (Intel Xeon).", "r²SCAN single point, 6 runs: from 5 s (4 atoms, 784 k-points, light settings) to 16 s (4 atoms, 1,600 k-points, spin-polarised, light settings) on 4 vCPUs (AMD EPYC), summing to 59 s.", "r²SCAN single point, 7 runs (spin-polarised): from 8 s (8 atoms, 392 k-points, light settings) to 38 s (16 atoms, 400 k-points, light settings) on 16 vCPUs (AMD EPYC), summing to 2.6 min.", "r²SCAN relaxation (4 atoms, 675 k-points, spin-polarised, 5 steps): 13 s on 4 vCPUs (AMD EPYC).", "r²SCAN relaxation, 2 runs (spin-polarised): 17 s (4 atoms, 3,456 k-points, 5 steps) and 27 s (8 atoms, 1,728 k-points, 3 steps) on 16 vCPUs (AMD EPYC).", "r²SCAN single point with band energies (8 atoms, 1,728 k-points, bands at 179 k-points, spin-polarised): 34 s on 16 vCPUs (AMD EPYC).", "r²SCAN single point with density of states (8 atoms, 196 k-points, 1,568-point k-mesh for the density of states, spin-polarised): 11 s on 16 vCPUs (AMD EPYC).", "r²SCAN+SOC single point with density of states (8 atoms, 196 k-points, 1,568-point k-mesh for the density of states): 31 s on 16 vCPUs (AMD EPYC).", "Together these used 79 vCPU-minutes."]}}